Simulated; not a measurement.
{"formula": "Ca2PdPt4Si3", "space_group": "P-4m2", "property": "electric field gradients and quadrupole couplings", "method": {"name": "r²SCAN", "program": "our DFT code", "known_error": "In our tests on 74 crystals, 83 quadrupole couplings of various elements lay typically 10% from the measured ones, and within 25% four times in five, though small ones can be far off."}, "notes": ["The gradients are for atoms at rest. Vzz is the tensor's principal value of largest size. A coupling is the size of eQVzz/h, for the isotope's tabulated quadrupole moment Q (Stone, IAEA, INDC(NDS)-0833, 2021). A site's number counts its element's sites in the structure's order. The gradients are calculated with harder PAW data than usual, which can change the gradients at elements other than Pt by about a tenth.", "Spin–orbit coupling is left out, which can move the gradients at and beside Pt. In our tests it moved some heavy elements' by next to nothing, and Bi's in Bi₂Se₃ by over half."], "caution": "Some of these results are doubtful; see the notes after them.", "values": {"sites": {"Ca": {"Vzz_1e21_V_per_m2": 1.89, "asymmetry": 0.05, "isotope": "43Ca", "quadrupole_coupling_size_MHz": 1.86, "highest_NQR_line_MHz": 0.399}, "Pd": {"Vzz_1e21_V_per_m2": -3.1, "asymmetry": 0.0, "isotope": "105Pd", "quadrupole_coupling_size_MHz": 49.5, "highest_NQR_line_MHz": 14.8}, "Si1": {"Vzz_1e21_V_per_m2": -1.21, "asymmetry": 0.0}, "Si2": {"Vzz_1e21_V_per_m2": -2.93, "asymmetry": 0.08}}}, "structure": {"cell": {"a": 4.086, "c": 10.593}, "sites": [["Ca", "2g", 0, 0.5, 0.2438], ["Pd", "1a", 0, 0, 0], ["Pt", "1c", 0.5, 0.5, 0.5], ["Pt", "1d", 0, 0, 0.5], ["Pt", "2g", 0, 0.5, 0.8459], ["Si", "1b", 0.5, 0.5, 0], ["Si", "2g", 0, 0.5, 0.629]], "relaxed_in": "r²SCAN", "starting_structure": "a calculated one from the Alexandria database"}, "ground_state": {"method": "r²SCAN", "program": "our DFT code", "energy_above_hull_meV_per_atom": 93, "magnetic_order": "none"}, "notes_on_the_results": {"notes": ["At Pt1, a coarser mesh of k-points changes the gradient by 9%.", "At Pt2, a coarser mesh of k-points changes the gradient by 6%.", "By Löwdin's projections, Pt1's d orbitals hold 8.98 electrons, and dxy + dx²−y² − (dxz + dyz)/2 − dz² is −0.08, with z along the axis of Vzz; Pt2's d orbitals hold 8.98 electrons, and dxy + dx²−y² − (dxz + dyz)/2 − dz² is −0.08, with z along the axis of Vzz; Pt3's d orbitals hold 9.05 electrons, and dxy + dx²−y² − (dxz + dyz)/2 − dz² is +0.16, with z along the axis of Vzz. These counts move charge from anions to cations, so they compare only between sites with like neighbours, and to about 0.03 electron. A positive imbalance makes Vzz more positive, but uneven p orbitals, which aren't counted, often outweigh it.", "The gradient at Pd, Pt1, Pt2 and Pt3 is what is left of large parts that cancel. In our repeats of gradients over 0.3 × 10²¹ V/m² that passed our other checks, our DFT code's and VASP's sizes differed by over a quarter at 3 of 36 sites of Pd and 12 of 55 of Pt.", "At Ca, Pd, Si1 and Si2, a coarser mesh of k-points may change the gradient by up to a quarter, or by 0.04 × 10²¹ V/m² where it is small."]}, "run_times": {"this_property": ["Our DFT code, r²SCAN single point with electric field gradients (10 atoms, 2,250 k-points, 800 eV cutoff): 2.2 min on 16 vCPUs (Intel Xeon).", "Our DFT code, r²SCAN single point with electric field gradients (10 atoms, 1,024 k-points, 800 eV cutoff): 90 s on 4 vCPUs (AMD EPYC).", "Our DFT code, r²SCAN single point (10 atoms, 486 k-points): 28 s on 4 vCPUs (AMD EPYC).", "Together these used 43 vCPU-minutes."]}}